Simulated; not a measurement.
{"formula": "CdGaSbSe", "space_group": "R3m", "property": "large polarons", "method": {"name": "r²SCAN+rVV10, by Fröhlich's model and Feynman's solution of it, from the band masses, the Born charges and the vibrations at Γ, with the response to a field in r²SCAN", "program": "dft", "known_error": "In our tests on six simple semiconductors and halides, the electrons' coupling lay within 20% of the value that follows from measurements in five (listed by Devreese, arXiv:cond-mat/0004497) and was half of it in CuCl (whose measured phonon we took from memory), and holes, edges of d or f bands and compounds of Pb, Bi or Po weren't tested."}, "notes": ["Spin–orbit coupling is left out. Where an edge is made of the levels of Sb or Se, other than s levels, it can change that carrier's mass severalfold, and the other values change with the mass.", "Masses are in electron masses, at the polar phonons' energy from each band edge, and α is the Fröhlich coupling. The model leaves out short-range forces, which can trap a carrier whatever its α.", "The remaining notes are on the crystal's structure and ground state.", "Without spin–orbit coupling, a narrow gap in r²SCAN+rVV10 of a compound of Sb, Te, Hg or Tl can be too wide as well as too narrow.", "With spin–orbit coupling a gap in r²SCAN+rVV10 is usually too narrow, so it needn't be nearer the real one than the gap without."], "caution": "Some of these results are doubtful; see the notes after them.", "structure": {"cell": {"a": 4.305, "c": 21.238}, "sites": [["Cd", "3a", 0, 0, 0], ["Ga", "3a", 0, 0, 0.4956], ["Sb", "3a", 0, 0, 0.8692], ["Se", "3a", 0, 0, 0.3799]], "relaxed_in": "r²SCAN+rVV10", "starting_structure": "a guess, made by putting other elements into a structure that a learned potential had relaxed, and scaling its cell"}, "values": {"electron_frohlich_coupling": 0.117, "electron_polaron_binding_meV": 3.0, "electron_polaron_mass_m_e": 0.06, "hole_frohlich_coupling": 0.279, "hole_polaron_binding_meV": 7.1, "hole_polaron_mass_m_e": 0.36, "mean_longitudinal_polar_phonon_meV": 25}, "ground_state": {"method": "r²SCAN+rVV10", "program": "dft", "energy_above_hull_meV_per_atom": 13, "magnetic_order": "none"}, "notes_on_the_results": {"notes": ["ε∞ is 10.15 and ε₀ is 12.8, and 1/ε∞ − 1/ε₀, as a mean over directions, is 0.0206. The longitudinal polar modes that screen most lie between 20 and 30 meV.", "Electrons, at Γ: the conductivity mass is 0.059, and α uses ⟨√m⟩² = 0.059. Summed over the polar modes, α is 0.12, and with a mean phonon of 25 meV the length √(ħ/2mω) is 50.7 Å. The polaron is bound by 3.0 meV, and its mass is 0.060.", "Holes, at Γ: the conductivity mass is 0.34, and α uses ⟨√m⟩² = 0.31, over 2 bands. Summed over the polar modes, α is 0.28, and with a mean phonon of 25 meV the length √(ħ/2mω) is 21.9 Å. The polaron is bound by 7.1 meV, and its mass is 0.36. With the band's anisotropy, the coupling is taken to add to the polaron's mass as α = 0.33 would in a round band. By direction and band, the masses run from about 0.040 to 2.7 or more, so one mass stands for them only roughly.", "With so narrow a calculated gap, ε∞ and a light band's mass can be far off, and the polarons' values with them."]}, "run_times": {"this_property": ["r²SCAN+rVV10 finite-difference Γ-point phonons with their ground state (4 atoms, 392 k-points): 27 s on 16 vCPUs (AMD EPYC).", "r²SCAN DFPT permittivity and Born charges with their ground state (4 atoms, 392 k-points, further k-points of its own for the field's response): 45 s on 16 vCPUs (AMD EPYC).", "r²SCAN+rVV10 single point with band energies (4 atoms, 196 k-points, bands at 56 k-points): 11 s on 4 vCPUs (AMD EPYC).", "Together these used 20 vCPU-minutes."]}}